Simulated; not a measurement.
{"formula": "La15Mg4Al", "space_group": "P4/mmm", "property": "plasma frequency and Fermi velocity", "method": {"name": "r²SCAN", "program": "The DFT code and BoltzTraP2 26.3.1", "known_error": "In our tests on 28 metals, its plasma frequencies missed the measured ones by 13% in the median and were mostly too high, most of all in the magnets Fe and FeSn, at 1.7 and 2.6 times the measured."}, "notes": ["BoltzTraP2 interpolated the bands from 3927 irreducible k-points. The sums over the Fermi surface are at 300 K, without spin–orbit coupling. The plasma frequency is Drude's, unscreened. All electrons are taken to have one mean free path λ, which isn't calculated. Correlations that make electrons heavier are left out."], "caution": "The crystal's structure or ground state is in some doubt; see the notes after the results.", "values": {"plasma_frequency_eV": 2.29, "rms_fermi_velocity_1e5_m_per_s": 2.42, "resistivity_times_mean_free_path_1e-16_ohm_m2": 24.8, "lowest_plasma_frequency_eV": 2.12, "highest_plasma_frequency_eV": 2.38, "resistivity_times_mean_free_path_along_best_axis_1e-16_ohm_m2": 23.1, "resistivity_times_mean_free_path_along_worst_axis_1e-16_ohm_m2": 29.1}, "structure": {"cell": {"a": 5.852, "c": 19.497}, "sites": [["La", "1a", 0, 0, 0], ["La", "2e", 0, 0.5, 0.5], ["La", "2g", 0, 0, 0.2], ["La", "2g", 0, 0, 0.3795], ["La", "4i", 0, 0.5, 0.0934], ["La", "4i", 0, 0.5, 0.3029], ["Mg", "2h", 0.5, 0.5, 0.1978], ["Mg", "2h", 0.5, 0.5, 0.4026], ["Al", "1c", 0.5, 0.5, 0]], "relaxed_in": "r²SCAN", "starting_structure": "a calculated one from the Alexandria database"}, "ground_state": {"method": "r²SCAN", "program": "dft", "energy_above_hull_meV_per_atom": 87, "magnetic_order": "none"}, "notes_on_the_results": {"notes": ["The plasma frequency is 2.38 eV in the ab plane and 2.12 along c, with a root mean square of 2.29. On their own k-mesh, these sums have 1.15 states per eV and atom at the Fermi level.", "The resistivity times λ is 23.1 × 10⁻¹⁶ Ω m² in the ab plane and 29.1 along c, with a harmonic mean of 24.8.", "The remaining notes are on the crystal's structure and ground state.", "Started from a learned potential's guess instead, DFT relaxes the crystal into another form, with space group P4/mmm and 33.20 Å³ per atom, which is 47 meV per atom lower, and which the energy above the hull doesn't count."]}, "run_times": {"this_property": ["r²SCAN single point with band energies, 17 runs (20 atoms, 64 k-points): from 14 s (bands at 24 k-points) to 4.2 min (bands at 982 k-points) on 16 vCPUs, summing to 33 min.", "BoltzTraP2, band interpolation and Boltzmann transport, 6 runs (20 atoms, 17 bands): from 3 s (24 irreducible k-points) to 23 s (1,500 irreducible k-points) on 4 vCPUs (AMD EPYC), summing to 42 s.", "BoltzTraP2, band interpolation and Boltzmann transport (20 atoms, 17 bands, 3,927 irreducible k-points): 86 s on 32 vCPUs (Intel Xeon).", "Together these used 9.5 vCPU-hours."]}}